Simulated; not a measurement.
{"formula": "Ti3Ir", "space_group": "Pm-3n", "property": "sound speeds, the Debye temperature, and rough estimates of the thermal conductivity", "method": {"name": "Christoffel's equation for sound, starting from the crystal as relaxed in PBE+D3", "program": "dft", "run_in": "PBE+D3", "by_quantity": ["Debye temperature, longitudinal speed of sound, transverse speed of sound: PBE+D3, from the elastic constants"], "in_general": "The elastic constants, from strained cells in the ground state's own method, give the speeds and the Debye temperature. Cahill's model gives the conductivity of a glass, and Slack's formula a rough one for the crystal, with no scattering calculated and the anharmonicity guessed from Poisson's ratio. In our test on 51 measured crystals, with r²SCAN's elastic constants, Slack's was typically off by a factor of 2.6, either way. The ground state's own program gives the stresses. Our own scripts fit the elastic constants to them, and apply the published formulas."}, "values": {"longitudinal_sound_speed_of_a_polycrystal_in_km/s": 4.74, "shear_sound_speed_of_a_polycrystal_in_km/s": 1.44, "Debye_mean_of_the_sound_speeds_in_km/s": 1.64, "highest_sound_speed_in_any_direction_in_km/s": 4.78, "lowest_sound_speed_in_any_direction_in_km/s": 1.37, "acoustic_impedance_of_a_polycrystal_in_MRayl": 43.7, "Debye_temperature_from_the_elastic_constants_in_K": 197, "least_lattice_thermal_conductivity_at_300_K_by_Cahill's_model_in_W/(m_K)": 0.63, "lattice_thermal_conductivity_at_300_K_by_Slack's_formula_in_W/(m_K)": null}, "structure": {"cell": {"a": 4.947}, "sites": [["Ti", "6c", 0.25, 0, 0.5], ["Ir", "2a", 0, 0, 0]], "relaxed_in": "PBE+D3", "starting_structure": "a measured one from the Crystallography Open Database"}, "notes_on_the_results": {"notes": ["Sound, from the elastic constants by the DFT code's PBE+D3: in a polycrystal 4.74 km/s lengthwise and 1.44 in shear, from a bulk modulus of 181 GPa, a shear modulus of 19.0 GPa and a density of 9.21 g/cm³. Its acoustic impedance is 43.7 MRayl.", "The three waves' speeds in km/s are 4.78, 1.37 and 1.37 along a. Over all directions they range from 1.37 to 4.78.", "Debye temperature: 197 K, from a mean speed of 1.64 km/s, which is over the single crystal's directions and weights the slowest waves most.", "Cahill's model gives 0.63 W/(m K) at 300 K for the conductivity that its lattice would have as a glass, which is roughly the least that it could have.", "In PBE+D3 it is a metal, whose electrons carry and scatter heat, so Slack's estimate is left out."]}, "run_times": {"this_calculation": ["PBE+D3 relaxation in a fixed cell for the elastic constants, 2 runs (8 atoms, 14×14×14 k-mesh): 22 s (4 steps) and 46 s (6 steps) on 16 vCPUs (AMD EPYC)."]}}